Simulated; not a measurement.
{"material": "amorphous C₅₃H₄₇ at 1.738 g/cm³", "family": "covalent amorphous films", "design": {"base": "C", "second": "H", "second_percent": 47, "third": null, "third_percent": 0, "fourth": null, "fourth_percent": 0, "packing": 75}, "nominal_atomic_percent": {"C": 53.0, "H": 47.0}, "method": "One cell of this glass, which learned potentials quenched from the melt and DFT then relaxed. One cell's values scatter about the glass's. Springs hindered gas molecules from forming while it was hot, and where there is Si they also hinder any O from bonding to C or H. The density is an input. So fast a quench leaves far more dangling bonds than a real film has, and the composition may really crystallise or unmix. VASP then calculated the cells in r²SCAN+rVV10 at one k-point, without spin. A cell counts as relaxed if no force is over 0.15 eV/Å. A learned potential proposes how the ions follow a strain or a field, and directions in which it slides are pinned. That can leave one cell's modulus a fifth too high. The moduli are Voigt's averages, an upper bound. Neighbours are counted within 0.4 Å of the sum of their covalent radii but not across four-membered rings, and their means are over the atoms other than hydrogen. The mean bond length averages each kind of bond's median, and leaves out bonds to hydrogen. The formation energy is from the elements' crystals and molecules, whose runs had their own cutoff and k-meshes, with no correction. The electrons' responses are plain r²SCAN's. The spectrum is of independent electrons on a finer mesh, with the empty bands raised by HSE06's shift. The index is at 633 nm, from ε∞ in a finite field, with that spectrum's dispersion. A defect's absorption can pull a cell's index below √ε∞.", "check_against_measurements": {"summary": "Against measurements on deposited films, at their measured densities, this method's mean error, and its root-mean-square error in a change, were: Young's modulus 15% high and 31% (9 cases, and 4 with no value); index 31% high and 76% (10 cases, and 7 with no value); dielectric constant κ 4% low and 23% (13 cases, and 1 with no value). Over amorphous materials of all sorts, they were 1% high and 2% for 50 bond lengths, and 1% high and 13% for 53 coordination numbers. The index did no better than predicting no change. No formation energy or thermal conductivity was compared.", "properties": {"Young's modulus": {"bar": "missed, with an error in a change of 31%, against a bar of 22% and 143% for predicting no change", "least_change_taken_as_resolved": "37%"}, "dielectric constant κ": {"bar": "missed, with an error in a change of 23%, against a bar of 15% and 40% for predicting no change", "least_change_taken_as_resolved": "27%"}, "mean bond length": {"bar": "missed, with an error in a change of 2.7% among films, against a bar of 2% and 22% for predicting no change", "least_change_taken_as_resolved": "4%"}, "mean coordination number": {"bar": "missed, with an error in a change of 13% (15% among films), against a bar of 10% and 69% for predicting no change", "least_change_taken_as_resolved": "17%"}}, "failed": {"refractive index": "an error in a change of 76%, against a bar of 3.5% and 18% for predicting no change"}}, "atoms_in_the_cell": {"C": 79, "H": 70}, "density_g_per_cm3": 1.738, "youngs_modulus_gpa": 102.562, "mean_coordination": 3.443, "mean_bond_length_angstrom": 1.478, "formation_energy_ev_per_atom": 0.095, "pressure_gpa": 7.142, "bulk_modulus_gpa": 89.459, "shear_modulus_gpa": 39.178, "failures": [], "structure_from_the_learned_potential": {"cubic_cell_side_angstrom": 9.913, "positions_angstrom": {"C": [[3.102, 9.911, 6.375], [4.241, 5.877, 7.36], [8.397, 7.864, 3.498], [1.35, 5.823, 0.148], [0.346, 8.935, 1.273], [3.892, 8.382, 3.988], [4.554, 9.905, 6.547], [0.935, 9.727, 7.576], [9.748, 2.955, 5.248], [7.765, 6.799, 8.337], [5.325, 5.658, 0.49], [2.218, 6.638, 3.146], [8.79, 9.058, 6.45], [9.145, 7.715, 6.548], [4.536, 1.719, 2.475], [3.03, 9.366, 8.753], [8.666, 4.208, 7.811], [0.322, 2.409, 1.557], [6.891, 7.852, 8.416], [8.837, 2.35, 6.069], [2.35, 9.369, 0.057], [8.862, 2.709, 7.505], [6.227, 1.73, 8.975], [5.447, 0.808, 5.861], [7.965, 4.528, 8.988], [3.363, 3.488, 9.295], [7.421, 9.524, 6.641], [9.117, 8.131, 1.107], [5.338, 4.86, 7.122], [2.354, 9.71, 7.554], [5.595, 1.309, 1.402], [6.354, 6.869, 2.881], [7.993, 3.54, 3.678], [0.778, 4.713, 2.423], [5.598, 3.996, 2.203], [4.205, 6.031, 4.757], [7.025, 7.473, 4.038], [7.705, 1.739, 5.331], [0.931, 3.709, 5.89], [9.401, 3.159, 3.913], [5.219, 2.944, 3.001], [3.148, 9.759, 3.838], [0.617, 4.727, 0.897], [3.194, 2.814, 7.946], [3.103, 9.318, 1.321], [0.974, 0.144, 5.212], [5.095, 1.811, 0.059], [2.374, 2.936, 0.425], [4.411, 0.794, 3.663], [0.208, 9.817, 6.348], [0.962, 9.349, 0.057], [6.231, 9.844, 1.466], [8.869, 1.874, 1.249], [4.364, 8.953, 8.714], [5.135, 9.185, 7.606], [8.651, 6.58, 7.251], [6.534, 8.816, 7.502], [3.624, 6.271, 6.098], [5.679, 2.709, 4.258], [2.385, 0.112, 5.153], [3.156, 7.095, 4.244], [8.34, 7.553, 2.046], [9.162, 5.266, 7.037], [7.019, 3.04, 4.765], [7.582, 5.801, 9.338], [2.664, 7.093, 5.681], [0.913, 3.296, 0.446], [6.747, 6.102, 0.587], [2.108, 5.151, 2.998], [5.204, 4.203, 0.89], [2.33, 9.559, 2.566], [6.839, 0.737, 6.002], [0.506, 3.245, 2.861], [0.27, 9.52, 8.778], [1.021, 9.167, 2.485], [4.632, 3.226, 0.09], [4.814, 1.686, 4.875], [7.141, 6.797, 1.749], [0.4, 5.117, 6.094]], "H": [[5.662, 4.356, 8.025], [0.449, 3.092, 9.4], [4.144, 5.023, 4.351], [7.65, 3.212, 2.708], [8.151, 2.672, 1.108], [5.362, 6.473, 2.913], [3.192, 4.549, 9.233], [1.178, 3.273, 6.844], [3.153, 3.537, 7.14], [6.824, 9.77, 2.377], [0.958, 1.537, 1.679], [2.204, 4.7, 3.978], [4.497, 8.273, 3.092], [2.748, 3.211, 1.405], [7.06, 2.241, 9.422], [8.112, 2.151, 8.04], [2.413, 5.856, 0.385], [7.693, 3.743, 9.667], [5.569, 8.988, 1.465], [3.579, 1.896, 2.014], [9.814, 2.363, 7.924], [1.849, 3.719, 5.312], [4.597, 8.499, 4.807], [1.43, 2.871, 3.316], [2.285, 2.222, 7.918], [0.508, 8.902, 3.381], [6.227, 7.751, 9.258], [2.95, 4.761, 2.42], [2.438, 1.848, 0.362], [9.468, 4.89, 0.724], [5.262, 0.122, 3.59], [6.135, 4.793, 2.679], [5.014, 4.105, 6.411], [6.537, 0.71, 8.794], [4.774, 8.523, 9.61], [9.104, 9.492, 8.768], [4.664, 6.779, 7.807], [7.964, 4.641, 3.628], [4.273, 1.2, 9.612], [6.505, 8.349, 4.441], [6.212, 5.359, 6.702], [6.935, 9.716, 0.647], [2.506, 7.07, 2.194], [4.976, 5.798, 9.393], [6.456, 1.938, 1.609], [4.691, 6.265, 1.143], [7.008, 3.755, 5.595], [3.471, 5.55, 8.05], [8.901, 1.288, 0.333], [3.568, 8.316, 1.405], [4.012, 2.137, 7.72], [0.177, 5.565, 5.121], [0.44, 0.36, 4.307], [7.107, 6.796, 4.9], [3.948, 0.06, 1.222], [8.151, 1.259, 4.441], [1.241, 5.686, 8.982], [8.599, 8.919, 3.69], [5.997, 2.195, 8.022], [1.226, 7.033, 3.35], [1.938, 7.695, 6.195], [8.51, 1.226, 2.047], [5.243, 6.323, 4.742], [0.014, 5.369, 2.848], [3.908, 2.148, 5.294], [0.187, 7.514, 6.085], [0.946, 6.797, 0.392], [8.858, 7.923, 0.081], [9.19, 7.313, 4.017], [1.2, 5.723, 6.512]]}}, "structure_relaxed_by_dft": {"cubic_cell_side_angstrom": 9.913, "positions_angstrom": {"C": [[3.087, 0.019, 6.379], [4.219, 5.862, 7.377], [8.431, 7.845, 3.515], [1.321, 5.842, 0.102], [0.334, 8.975, 1.263], [3.895, 8.398, 3.994], [4.54, 0.007, 6.553], [0.909, 9.785, 7.572], [9.782, 2.914, 5.245], [7.779, 6.745, 8.309], [5.354, 5.656, 0.487], [2.187, 6.68, 3.169], [8.797, 9.03, 6.444], [9.169, 7.7, 6.543], [4.569, 1.725, 2.46], [3.008, 9.394, 8.756], [8.688, 4.156, 7.798], [0.296, 2.44, 1.559], [6.859, 7.791, 8.368], [8.883, 2.289, 6.073], [2.333, 9.42, 0.052], [8.895, 2.657, 7.512], [6.222, 1.737, 8.95], [5.435, 0.804, 5.874], [7.985, 4.481, 8.962], [3.344, 3.504, 9.334], [7.412, 9.497, 6.612], [9.124, 8.149, 1.099], [5.31, 4.831, 7.141], [2.334, 9.737, 7.55], [5.608, 1.291, 1.377], [6.414, 6.796, 2.905], [8.015, 3.575, 3.73], [0.77, 4.749, 2.412], [5.691, 3.976, 2.174], [4.207, 6.057, 4.767], [7.076, 7.427, 4.07], [7.723, 1.709, 5.324], [0.972, 3.669, 5.882], [9.427, 3.139, 3.923], [5.271, 2.933, 2.994], [3.154, 9.773, 3.837], [0.599, 4.754, 0.883], [3.151, 2.846, 7.981], [3.098, 9.306, 1.315], [0.969, 0.166, 5.193], [5.094, 1.795, 0.039], [2.354, 2.953, 0.454], [4.43, 0.8, 3.658], [0.188, 9.861, 6.339], [0.942, 9.419, 0.052], [6.246, 9.82, 1.444], [8.822, 1.937, 1.279], [4.343, 8.955, 8.72], [5.117, 9.185, 7.621], [8.659, 6.529, 7.223], [6.513, 8.781, 7.489], [3.629, 6.277, 6.11], [5.708, 2.696, 4.258], [2.376, 0.145, 5.142], [3.145, 7.119, 4.266], [8.369, 7.543, 2.05], [9.174, 5.225, 7.004], [7.043, 3.032, 4.797], [7.599, 5.764, 9.308], [2.664, 7.102, 5.703], [0.89, 3.317, 0.446], [6.784, 6.069, 0.588], [2.098, 5.192, 2.995], [5.21, 4.179, 0.9], [2.33, 9.588, 2.566], [6.851, 0.712, 6.001], [0.521, 3.277, 2.856], [0.241, 9.609, 8.782], [1.02, 9.213, 2.482], [4.625, 3.217, 0.111], [4.82, 1.678, 4.869], [7.193, 6.753, 1.759], [0.436, 5.083, 6.074]], "H": [[5.617, 4.32, 8.051], [0.439, 3.108, 9.39], [4.137, 5.053, 4.345], [7.662, 3.304, 2.745], [8.12, 2.755, 1.14], [5.394, 6.466, 2.916], [3.202, 4.574, 9.289], [1.21, 3.238, 6.842], [3.096, 3.58, 7.184], [6.858, 9.745, 2.347], [0.913, 1.551, 1.674], [2.195, 4.73, 3.976], [4.486, 8.275, 3.086], [2.708, 3.237, 1.44], [7.053, 2.254, 9.398], [8.142, 2.093, 8.047], [2.379, 5.921, 0.366], [7.744, 3.702, 9.661], [5.576, 8.963, 1.456], [3.606, 1.912, 2.002], [9.841, 2.297, 7.94], [1.897, 3.678, 5.302], [4.611, 8.518, 4.805], [1.463, 2.905, 3.28], [2.238, 2.252, 7.97], [0.483, 8.968, 3.369], [6.147, 7.62, 9.161], [2.948, 4.824, 2.408], [2.418, 1.863, 0.391], [9.443, 4.911, 0.723], [5.273, 0.111, 3.584], [6.249, 4.769, 2.639], [4.983, 4.077, 6.424], [6.541, 0.718, 8.764], [4.744, 8.512, 9.618], [9.07, 9.58, 8.788], [4.634, 6.752, 7.855], [8.002, 4.684, 3.732], [4.259, 1.195, 9.594], [6.536, 8.306, 4.447], [6.196, 5.322, 6.727], [6.939, 9.686, 0.612], [2.437, 7.127, 2.212], [4.999, 5.773, 9.387], [6.474, 1.921, 1.562], [4.717, 6.29, 1.121], [6.985, 3.708, 5.656], [3.426, 5.525, 8.041], [8.826, 1.333, 0.371], [3.499, 8.273, 1.387], [3.962, 2.164, 7.735], [0.226, 5.526, 5.093], [0.429, 0.379, 4.288], [7.168, 6.762, 4.941], [3.979, 9.912, 1.226], [8.147, 1.23, 4.42], [1.25, 5.651, 8.937], [8.607, 8.908, 3.705], [5.987, 2.212, 8.0], [1.19, 7.044, 3.418], [1.945, 7.699, 6.238], [8.458, 1.308, 2.096], [5.243, 6.366, 4.734], [9.911, 5.397, 2.843], [3.915, 2.157, 5.289], [0.247, 7.526, 6.144], [0.876, 6.815, 0.287], [8.864, 7.926, 0.074], [9.249, 7.31, 4.01], [1.229, 5.695, 6.506]]}}, "run_times": ["melt and quenches on learned NEPs in LAMMPS, and an anneal on PET-MAD-S 1.6, 6 runs (149 atoms): 6,809 to 8,679 s each on 4 vCPUs (AMD EPYC).", "r²SCAN+rVV10 relaxation in VASP, 5 runs (149 atoms): 327 to 1,593 s each on 16 vCPUs (AMD EPYC).", "r²SCAN response to a field in VASP (149 atoms): 822 s on 16 vCPUs (Intel Xeon).", "r²SCAN+rVV10 force constants in VASP (149 atoms): 465 s on 16 vCPUs (AMD EPYC).", "r²SCAN+rVV10 elastic constants in VASP, 5 runs (149 atoms): 522 to 745 s each on 16 vCPUs (Intel Xeon).", "HSE06 levels in VASP, 3 runs (149 atoms): 62 to 321 s each on 16 vCPUs (AMD EPYC, Intel Xeon).", "r²SCAN optical spectrum in VASP, 3 runs (149 atoms): 315 to 590 s each on 16 vCPUs (Intel Xeon).", "r²SCAN response to a field in VASP, with no result, 2 runs: 43 to 1,941 s each on 16 vCPUs (Intel Xeon)."]}